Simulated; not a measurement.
{"formula": "CaLaY2Co", "space_group": "P4/mmm", "property": "Bader charges", "method": {"name": "r²SCAN, with Bader's analysis of the density", "program": "our DFT code", "known_error": "In our tests on over 100 crystals, our DFT code's and VASP's mean charges of an element differed by 0.01 e in the median, and by about 0.3 e at most, in perchlorates, where our DFT code's match a calculation with all the electrons."}, "notes": ["A Bader charge is not an oxidation state: in a salt it's usually smaller, and in an alloy it also counts how the atoms share the space.", "Our own script averages the atoms' charges, and gives any maximum of the density on a bond between two like atoms of a non-metal or metalloid to those atoms.", "Electrons between the atoms, as in an electride, count as an atom's unless the density has a maximum there.", "The remaining notes are on the crystal's structure and ground state.", "r²SCAN puts the magnetic metals Cr, Fe and Co too low in energy beside many of their compounds, so one that has been made can seem unstable, most of all where that element is among its competing phases."], "structure": {"cell": {"a": 5.484, "c": 5.3}, "sites": [["Ca", "1a", 0, 0, 0], ["La", "1c", 0.5, 0.5, 0], ["Y", "2e", 0, 0.5, 0.5], ["Co", "1d", 0.5, 0.5, 0.5]], "relaxed_in": "r²SCAN", "starting_structure": "a calculated one from the Alexandria database"}, "values": {"mean_charges_e": {"Ca": 1.0, "La": 0.59, "Y": 0.56, "Co": -2.7}, "mean_basin_volumes_Å3": {"Ca": 21.6, "La": 33.1, "Y": 33.3, "Co": 38.0}}, "ground_state": {"method": "r²SCAN", "program": "our DFT code", "energy_above_hull_meV_per_atom": 74, "magnetic_order": "none"}, "run_times": {"this_property": ["Our DFT code, r²SCAN single point with Bader charges (5 atoms, 588 k-points): 25 s on 4 vCPUs (AMD EPYC)."]}}